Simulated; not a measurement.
{"formula": "NaH2I", "space_group": "Pmmn", "property": "refractive index and optical absorption", "method": {"name": "r²SCAN with spin–orbit coupling, by independent particles, with the shift that would give HSE06's gap without the coupling, and without excitons, local fields or phonons", "program": "dft", "known_error": "In our tests it missed 15 measured gaps of compounds of Tl, Pb or Bi by 0.4 eV on average, mostly too low, and eight refractive indices were 4% too high."}, "notes": ["Each transition is smeared by 0.1 eV, which limits how well an onset is placed.", "Local fields would lower the index and the absorption most for light polarised perpendicular to its layers. In our tests on four layered semiconductors, that index less the one within the layers was 0.2 to 0.6 too high, so a large birefringence may be half the real one, and a small one many times too small or of the wrong sign.", "The onsets rest on HSE06's gap, which is too narrow in such halides, and leave out excitons, which lower a real edge and so take back part of that error. In our tests on five, that gap lay from 1.5 eV under the measured edge of absorption to 0.3 above it.", "The remaining notes are on the crystal's structure and ground state.", "The gap in r²SCAN+rVV10 is typically 20 to 30% too narrow, by our tests.", "With spin–orbit coupling a gap in r²SCAN+rVV10 is usually too narrow, so it needn't be nearer the real one than the gap without."], "structure": {"origin_choice": 2, "cell": {"a": 4.428, "b": 4.454, "c": 9.804}, "sites": [["Na", "2a", 0.25, 0.25, 0.1466], ["H", "4e", 0.25, 0.6665, 0.5146], ["I", "2a", 0.25, 0.25, 0.8248]], "relaxed_in": "r²SCAN+rVV10", "starting_structure": "a calculated one from the Alexandria database"}, "values": {"refractive_index_at_long_wavelengths": 1.65, "electronic_permittivity": 2.73, "refractive_index_at_589_nm": 1.69, "refractive_index_at_589_nm_by_polarisation": {"along a": 1.7, "along b": 1.72, "along c": 1.65}, "birefringence_at_long_wavelengths": 0.064, "birefringence_at_589_nm": 0.07, "abbe_number": 26, "onset_of_direct_absorption_at_1_per_μm_eV": 4.85, "onset_above_band_gap_eV": 0.04, "onset_of_direct_absorption_at_10_per_μm_eV": 5.78, "direct_absorption_at_589_nm_per_μm": 0, "efficiency_of_an_ideal_solar_cell_0.5_μm_thick_by_direct_absorption_percent": 0.0}, "ground_state": {"method": "r²SCAN+rVV10", "program": "dft", "energy_above_hull_meV_per_atom": 43, "magnetic_order": "none"}, "notes_on_the_results": {"notes": ["Every transition is moved up by 0.31 eV, which without the coupling would make the least direct gap 5.11 eV, as in HSE06. The coupling narrows r²SCAN's least direct gap by 0.30 eV, to 4.50 eV, which the shift makes 4.81 eV. It narrows r²SCAN's band gap by 0.29 eV, and the same change turns the 5.09 eV in HSE06 into 4.80 eV.", "Some polarisation reaches 1 per μm at 4.81 eV, and at 4.96 eV all of them do, a spread of 0.15 eV. By axis, it is first reached at 4.81 eV along a, 4.83 eV along b and 4.96 eV along c.", "Up to 12 eV, the mean ε₂, smoothed by 0.1 eV, has peaks of 4.0 at 6.6 eV and 4.4 at 7.5 eV.", "Without the coupling, by the same functional and shift, absorption would reach 1 per μm at 5.12 eV, which is 0.03 eV above its band gap of 5.09 eV; the spread between polarisations would be 0.16 eV; the index at 589 nm would be 1.68; the Abbe number would be 26.4; a film's efficiency would be 0.0%.", "The remaining notes are on the crystal's structure and ground state.", "Another structure of this formula, one from Alexandria in space group P2_1/m, lies 13 meV per atom below the crystal."]}, "run_times": {"this_property": ["r²SCAN single point, 2 runs (8 atoms): 6 s (48 k-points) and 11 s (196 k-points) on 4 vCPUs (Intel Xeon).", "r²SCAN single point with band energies, 2 runs (8 atoms, 48 k-points): 8 s (bands at 26 k-points) and 10 s (bands at 95 k-points) on 4 vCPUs (Intel Xeon).", "HSE06 single point with band energies (8 atoms, 36 k-points, bands at 6 k-points): 8 s on 16 vCPUs (Intel Xeon).", "r²SCAN+SOC single point with band energies (8 atoms, 48 k-points, with a search for the band edges over many further k-points): 7 s on 16 vCPUs (Intel Xeon).", "r²SCAN+SOC single point with independent-particle optics (8 atoms, 147 k-points, 9,408-point k-mesh for the optics, 128 bands): 11 min on 16 vCPUs (Intel Xeon).", "r²SCAN single point with independent-particle optics (8 atoms, 147 k-points, 9,408-point k-mesh for the optics, 64 bands): 53 s on 16 vCPUs (Intel Xeon).", "r²SCAN single point with independent-particle optics (8 atoms, 100 k-points, 50-point k-mesh for the optics, 64 bands, k·p interpolation between the k-points): 46 s on 4 vCPUs (Intel Xeon).", "Together these used 3.3 vCPU-hours."]}}